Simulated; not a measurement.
{"formula": "Li4MnPtO6", "space_group": "C2", "property": "band gap", "method": {"name": "HSE06, without phonons or spin–orbit coupling, but for the values that name the coupling", "program": "dft", "known_error": "In our tests on 44 magnetic insulators of 3d metals, HSE06 missed the measured gap, mostly an edge of absorption, by 0.7 eV on average, and was usually too wide."}, "notes": ["The least direct gap is taken within one spin.", "Excitations within a partly filled d shell can absorb light far below this gap.", "That is with the moments along c, and is only an estimate, since a magnet's band edges may be other states in the two methods.", "Coordinates of k are in the reciprocal axes of the conventional cell.", "The remaining notes are on the crystal's structure and ground state.", "r²SCAN+U can choose the wrong magnetic order, or give one to a crystal that really has none."], "caution": "The crystal's structure or ground state is in some doubt; see the notes after the results.", "values": {"band_gap_eV": 3.11, "gap_type": "indirect", "valence_top_at": "zone-boundary point k = (0, 1, 0)", "conduction_bottom_at": "zone-boundary point k = (0, 1, 0.5)", "least_direct_gap_eV": 3.31, "least_direct_gap_at": "zone-boundary point k = (0, 1, 0.5)", "band_gap_with_spin_orbit_eV": 3.04, "sizes_of_the_largest_moments_within_atomic_spheres_μB": {"Mn": 2.68}}, "structure": {"cell": {"a": 5.043, "b": 8.732, "c": 5.048, "beta": 109.55}, "sites": [["Li", "2a", 0, 0, 0], ["Li", "2a", 0, 0.3239, 0], ["Li", "2a", 0, 0.6565, 0], ["Li", "2b", 0, 0.161, 0.5], ["Mn", "2b", 0, 0.4939, 0.5], ["Pt", "2b", 0, 0.8275, 0.5], ["O", "4c", 0.227, 0.6529, 0.7316], ["O", "4c", 0.237, 0.4899, 0.2725], ["O", "4c", 0.2399, 0.3402, 0.73]], "relaxed_in": "r²SCAN+U (U = 1.7 eV on Mn)", "starting_structure": "a calculated one from the Open Quantum Materials Database"}, "ground_state": {"method": "r²SCAN+U", "program": "dft", "energy_above_hull_meV_per_atom": 5, "band_gap_eV": 1.86, "band_gap_with_spin_orbit_eV": 1.78, "magnetic_order": "ferromagnetic", "kind_of_order_is_decided_in_this_method": false}, "notes_on_the_results": {"notes": ["Both edges belong to the majority spin.", "The gap with spin–orbit coupling is HSE06's, less the 0.07 eV that the coupling takes from the gap in r²SCAN+U on this structure.", "The remaining notes are on the crystal's structure and ground state.", "The magnetic order is undecided, since the lowest states are too close to rank with confidence.", "The gap depends on the order: in r²SCAN+U and on the same k-points, another state, with opposed spins and no net moment, has a gap that is 0.27 eV wider."]}, "run_times": {"this_property": ["HSE06 single point with band energies (12 atoms, 4×4×4 k-mesh, bands at 1 k-point, spin-polarised): 32 s on 16 vCPUs (Intel Xeon)."]}}